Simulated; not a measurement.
{"formula": "Rb2PaSi3O9", "space_group": "P6_3/m", "property": "magnetic ground state among collinear orders", "method": {"name": "r²SCAN", "program": "dft", "known_error": "On compounds of Ce, Yb and the actinides in our tests, it told rightly whether a magnet has a net moment or is an antiferromagnet in 29 of 41, and gave moments to 30 of 43 that have no magnetic order. Its competing phases and elements may have used any of our builds. Put on one zero, their energies agreed within 0.13 meV per atom in nine of ten, but about one magnetic run in fifty ended in another state."}, "notes": ["The moments are spins alone, and a site's is that within a sphere whose radius is about 0.4 of its atom's shortest bond.", "The values with spin–orbit coupling rest on a further run, with no atom moved and the spins started along c. All the others leave it out.", "Few compounds of Pa have been made, so a missing competing phase is likelier than usual.", "A partly filled 5f shell has several states in r²SCAN, and a calculation can end in one that is up to 0.1 eV per atom above the lowest, with another gap and another ranking of the magnetic orders.", "The moments on protactinium are the spins alone, without the orbital moment, which opposes the spin and is usually as large or larger. The real moments on protactinium, and their order, may be quite different, or they may vanish.", "r²SCAN puts the filled 5f levels of protactinium too high and the empty ones too low, so the real gap may be much wider than r²SCAN's, as it was by 1.5 to 2 eV in our tests of three dioxides.", "With spin–orbit coupling a gap in r²SCAN is usually too narrow, so it needn't be nearer the real one than the gap without."], "caution": "Some of these results are doubtful; see the notes after them.", "values": {"magnetic_order": "antiferromagnetic", "kind_of_order_is_decided_in_this_method": false, "net_moment_μB_per_formula_unit": 0.0, "site_moments_μB": {"Pa": [0.8, -0.8]}, "with_spin_orbit": {"sizes_of_spin_moments_μB": {"Pa": 0.75}}, "without_it_on_the_same_k_points": {"sizes_of_spin_moments_μB": {"Pa": 0.8}}, "list_of_orders": [{"order": "the ground state's order (spins opposed in all of the Pa–Pa pairs at 5.30 Å and none at 7.26 Å)", "energy_meV_per_magnetic_atom": -0.3}, {"order": "spins opposed in all of the Pa–Pa pairs at 5.30 Å and 2/3 at 7.26 Å", "energy_meV_per_magnetic_atom": -0.3}, {"order": "spins opposed in half of the Pa–Pa pairs at 5.30 Å and 2/3 at 7.26 Å", "energy_meV_per_magnetic_atom": -0.1}, {"order": "spins opposed in half of the Pa–Pa pairs at 5.30 Å and none at 7.26 Å", "energy_meV_per_magnetic_atom": -0.1}, {"order": "parallel spins", "energy_meV_per_magnetic_atom": 0}]}, "structure": {"cell": {"a": 7.261, "c": 10.598}, "sites": [["Rb", "4f", "1/3", "2/3", 0.0567], ["Pa", "2b", 0, 0, 0], ["Si", "6h", 0.3986, 0.1323, 0.25], ["O", "6h", 0.4918, 0.3911, 0.25], ["O", "12i", 0.0293, 0.7584, 0.6216]], "relaxed_in": "r²SCAN", "starting_structure": "a guess, made by putting other elements into another crystal's structure, and relaxing or resizing it with learned potentials"}, "ground_state": {"method": "r²SCAN", "program": "dft", "energy_above_hull_meV_per_atom": 0}, "notes_on_the_results": {"notes": ["By their coarse meshes of k-points, the list's energies can be several meV off.", "The lowest orders that were compared lie within 1 meV per magnetic atom of each other, so in this method the crystal would order only below about 10 K, if at all, unless other pairs of spins couple more strongly.", "The magnetic order is undecided, since the lowest states are too close to rank with confidence. One of them has a net moment of 1.0 μB per formula unit, and the values are for another. Spins are opposed in all of the Pa–Pa pairs at 5.30 Å and in none at 7.26 Å. The spins form alternating (001) layers, 5.3 Å apart.", "This is the lowest state found from seven collinear starts. The list's distances and energies, per Pa, are from rougher runs with fewer k-points, on the structure relaxed from parallel spins. With the full k-points, and relaxed only where that promised a gain, this state lies 0.3 meV per Pa below parallel spins. Relaxing this order promised next to no gain, so its structure is the one to which the parallel start relaxed. The list leaves out further states, from 0.0 up."]}}